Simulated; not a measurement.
{"formula": "C20H18I4N4O2", "space_group": "P-1", "property": "Bader charges", "method": {"name": "r²SCAN+rVV10, with Bader's analysis of the density", "program": "our DFT code", "known_error": "In our tests on over 100 crystals, our DFT code's and VASP's mean charges of an element differed by 0.01 e in the median, and by about 0.3 e at most, in perchlorates, where our DFT code's match a calculation with all the electrons."}, "notes": ["Sites are numbered by element in the order of the structure's list, and are given only where an element's atoms differ by 0.05 e or more.", "A Bader charge is not an oxidation state: in a salt it's usually smaller, and in an alloy it also counts how the atoms share the space.", "Our own script averages the atoms' charges, and gives any maximum of the density on a bond between two like atoms of a non-metal or metalloid to those atoms.", "The values leave out spin–orbit coupling."], "caution": "The crystal's structure or ground state is in some doubt; see the notes after the results.", "structure": {"cell": {"a": 4.926, "b": 8.123, "c": 15.869, "alpha": 95.06, "beta": 97.19, "gamma": 98.76}, "sites": [["C", "2i", 0.0396, 0.0618, 0.4682], ["C", "2i", 0.0505, 0.451, 0.7645], ["C", "2i", 0.1329, 0.8638, 0.7257], ["C", "2i", 0.1359, 0.7709, 0.638], ["C", "2i", 0.2329, 0.5659, 0.2556], ["C", "2i", 0.3041, 0.4651, 0.7773], ["C", "2i", 0.4083, 0.0342, 0.857], ["C", "2i", 0.3202, 0.8891, 0.0993], ["C", "2i", 0.4215, 0.9438, 0.769], ["C", "2i", 0.4116, 0.5124, 0.203], ["H", "2i", 0.0008, 0.0408, 0.2817], ["H", "2i", 0.0604, 0.3133, 0.3828], ["H", "2i", 0.0395, 0.776, 0.7665], ["H", "2i", 0.2797, 0.1324, 0.8515], ["H", "2i", 0.3117, 0.9469, 0.8977], ["H", "2i", 0.3034, 0.6967, 0.6396], ["H", "2i", 0.3682, 0.9247, 0.5594], ["H", "2i", 0.519, 0.0327, 0.7294], ["H", "2i", 0.4479, 0.1528, 0.2235], ["O", "2i", 0.2847, 0.108, 0.4591], ["N", "2i", 0.1014, 0.8279, 0.0664], ["N", "2i", 0.1746, 0.8859, 0.5739], ["I", "2i", 0.2369, 0.3776, 0.0834], ["I", "2i", 0.4028, 0.682, 0.38]], "relaxed_in": "r²SCAN+rVV10", "starting_structure": "a measured one from the Crystallography Open Database"}, "values": {"mean_charges_e": {"C": 0.26, "H": 0.1, "O": -1.26, "N": -1.33, "I": 0.23}, "charges_of_unlike_sites_e": {"C1": 1.55, "C2": -0.14, "C3": 0.03, "C4": 0.37, "C5": -0.08, "C6": -0.13, "C7": 0.1, "C8": 0.95, "C9": 0.03, "C10": -0.08, "H1": 0.01, "H2": 0.06, "H3": 0.02, "H4": 0.1, "H5": 0.09, "H6": 0.04, "H7": 0.52, "H8": 0.02, "H9": 0.01, "I1": 0.26, "I2": 0.19}, "mean_basin_volumes_Å3": {"C": 9.8, "H": 6.3, "O": 16.9, "N": 18.2, "I": 46.0}}, "ground_state": {"method": "r²SCAN+rVV10", "program": "our DFT code", "energy_above_hull_meV_per_atom": 386, "magnetic_order": "none"}, "notes_on_the_results": {"notes": ["The basins leave out 3% of the cell, where the density is under 0.001 electrons per bohr³.", "The remaining notes are on the crystal's structure and ground state.", "Its volume ends 7% smaller and its cell's b ends 7% shorter than in the measured structure from which it began. The calculation leaves out thermal and zero-point expansion.", "In r²SCAN+rVV10, a gap as narrow as this crystal's is often half the real one, or less."]}, "run_times": {"this_property": ["Our DFT code, r²SCAN+rVV10 single point with Bader charges (48 atoms, 80 k-points): 1.9 min on 16 vCPUs (AMD EPYC)."]}}